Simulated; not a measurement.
{"subject": "Diffusion of Mo along the Σ7 (0001) twist boundary of Ru (hcp)", "series": ["Solutes and the host's own atoms diffusing along the Σ7 (0001) twist boundary of Ru (hcp), in which the moving element changes", "Diffusion of Mo along grain boundaries of Ru (hcp), in which the boundary changes", "Diffusion of Mo along the Σ7 (0001) twist boundary of metals, in which the host changes"], "method": "Plane-wave PAW r²SCAN, at a cutoff of 450 eV, with no spin–orbit coupling, zero-point energy, tunnelling or entropy. The periodic cell has 252 sites and one defect, 12.4 Å from its images. Its size is fixed, as are the atoms at its second boundary, 12.9 Å away. The perfect crystal's cell has 96 sites, and meshes that are about as dense. A learned potential proposed the defect's forms and the hops between them, some of several atoms at once, within about 4.5 Å of the boundary. An optimiser of ours then relaxed on r²SCAN's forces the forms that might be lowest, and the forms and saddles of the lowest routes, aiming at 0.03 eV/Å, on 4 k-points and with a Gaussian smearing of 0.25 eV. Those runs had no spin. Hops in which atoms pass from site to site in a ring round the cell were left out. Each relaxed hop was traced from end to end, in steps that move no atom by more than about 1 Å, so a short one may have no points but its ends and its top. No frequencies were calculated. Each energy is a single point on 20 k-points, with a search for lower electronic states, extrapolated from a smearing of 0.15 eV. There the program solves a few k-points and interpolates to the rest, and the search's trials take a coarser mesh. The other methods are such single points on r²SCAN's deciding structures, on 20 k-points, scaled to their own volume of Ru: PBEsol (360 eV, lengths × 0.9954) and RPBE (360 eV, lengths × 1.0116). Lengths, charges and moments are r²SCAN's. A route is a chain of hops that carries Mo on without end, at least partly along the named direction, and its migration barrier is its highest point over that defect's lowest form. A guest and its vacancy or extra atom travel together, within about half the cell's width, so routes on which they part are left out. Each activation energy counts from the lowest state in its own cell, so where the boundary binds the mover it can have a higher one than the crystal and still carry more. An activation energy adds the cost of forming that defect from the lowest state of Mo in the same cell, with the host's atoms taken from or given to the perfect crystal.", "known_errors": "In random cases without a gap, a second search, twice as hard and on another potential, changed the easiest direction's value by 0.03 eV on average (2% of the mean value), and by over 0.1 eV in 4 of 32, and the other direction's by 0.02 eV on average (1% of the mean value), and by over 0.1 eV in 3 of 32. In tests, mostly of metals' grain boundaries, a new search in a cell of about twice the area changed the easiest direction's value by 0.15 eV on average (8% of the mean value), and by over 0.1 eV in 7 of 12, and the other direction's by 0.13 eV on average (6% of the mean value), and by over 0.1 eV in 3 of 11. One ordered boundary or interface at 0 K isn't a real one, which is more disordered and has many routes.", "lab_check": "This sort missed its lab check, of activation energies in metals. Differences between guests in one metal were off by 0.41 eV, or 148% of their measured size. Differences between metals' self-diffusion were off by 0.50 eV, or 54% of their measured size. Most guests' measurements are of the triple product, which includes segregation, and were compared with the route's top over the guest in the perfect crystal. The median of three of our higher-energy boundaries stood for a polycrystal. Each was taken in its easiest direction, though a real polycrystal needs the harder ones too.", "clean_boundary": {"method": "r²SCAN", "crystal": "hcp", "sigma": 7, "disorientation_deg": 21.79, "energy_J_m2": 1.159, "excess_volume_A": 0.14, "work_of_separation_J_m2": 4.52, "roomiest_hole_radius_A": 1.98, "roomiest_hole_radius_in_the_bulk_A": 1.89, "repeat_in_coincidence_cells": 1, "found_by": "A search of 5,149 trials on interatomic potentials, ranked by the learned PET-MAD, varied the grains' slide, the boundary's number of atoms and its repeat, at the crystal's composition. r²SCAN relaxed the lowest candidates, and this is the lowest of those that ended soundly, or the simplest that ties with it. Another form lies within 3% of its energy."}, "in_the_perfect_crystal": [{"defect": "Mo on a site", "searched": {"PET-MAD": {"starts": 5, "forms": 1}, "r²SCAN": {"forms": 1}}, "forms": [{"form": "A", "Mo": {"neighbours_A": {"Ru": [2.65, 2.65, 2.65, 2.65, 2.65, 2.65, 2.72, 2.72, 2.72, 2.72, 2.72, 2.72]}, "next_atom_beyond_those_A": 3.78, "Voronoi_volume_A3": 13.7, "from_the_nearest_Ru_site_A": 0.0, "Bader_charge_e": 0.85}, "over_the_lowest_form_eV": {"r²SCAN": 0.0}}], "lowest_form_over_the_lowest_state_of_Mo_here_eV": {"r²SCAN": 0.0, "PBEsol": 0.0, "RPBE": 0.0}}, {"defect": "Mo in place of Ru, with one Ru vacancy", "searched": {"PET-MAD": {"starts": 40, "forms": 15, "paths": 56}, "r²SCAN": {"forms": 11, "paths": 4, "further_tops_looked_at": 10}}, "forms": [{"form": "A", "Mo": {"neighbours_A": {"Ru": [2.64, 2.65, 2.65, 2.66, 2.67, 2.68, 2.69, 2.71, 2.71, 2.72, 2.73, 2.73]}, "next_atom_beyond_those_A": 3.76, "Voronoi_volume_A3": 13.7, "from_the_nearest_Ru_site_A": 0.03, "Bader_charge_e": 0.86}, "emptiest_Ru_site_before_it_was_emptied": {"neighbours_A": {"Ru": [2.64, 2.64, 2.64, 2.64, 2.64, 2.64, 2.7, 2.7, 2.7, 2.7, 2.7, 2.7]}, "next_atom_beyond_those_A": 3.78, "Voronoi_volume_A3": 13.5}, "nearest_atom_to_that_site_now_A": 2.59, "Mo_to_that_A": 5.02, "over_the_lowest_form_eV": {"r²SCAN": 0.0}}, {"form": "B", "Mo": {"neighbours_A": {"Ru": [2.65, 2.65, 2.65, 2.65, 2.65, 2.65, 2.72, 2.72, 2.72, 2.72, 2.74, 2.74]}, "next_atom_beyond_those_A": 3.77, "Voronoi_volume_A3": 13.7, "from_the_nearest_Ru_site_A": 0.0, "Bader_charge_e": 0.87}, "emptiest_Ru_site_before_it_was_emptied": {"neighbours_A": {"Ru": [2.64, 2.64, 2.64, 2.64, 2.64, 2.64, 2.7, 2.7, 2.7, 2.7, 2.7, 2.7]}, "next_atom_beyond_those_A": 3.78, "Voronoi_volume_A3": 13.5}, "nearest_atom_to_that_site_now_A": 2.61, "Mo_to_that_A": 5.41, "over_the_lowest_form_eV": {"r²SCAN": 0.0}}, {"form": "C", "Mo": {"neighbours_A": {"Ru": [2.62, 2.62, 2.63, 2.63, 2.68, 2.69, 2.69, 2.72, 2.72, 2.78, 2.78]}, "next_atom_beyond_those_A": 3.71, "Voronoi_volume_A3": 14.9, "from_the_nearest_Ru_site_A": 0.09, "Bader_charge_e": 0.83}, "emptiest_Ru_site_before_it_was_emptied": {"neighbours_A": {"Ru": [2.64, 2.64, 2.64, 2.64, 2.64, 2.64, 2.7, 2.7, 2.7, 2.7, 2.7, 2.7]}, "next_atom_beyond_those_A": 3.78, "Voronoi_volume_A3": 13.5}, "nearest_atom_to_that_site_now_A": 2.55, "Mo_to_that_A": 2.55, "over_the_lowest_form_eV": {"r²SCAN": 0.02}}, {"form": "D", "Mo": {"neighbours_A": {"Ru": [2.65, 2.65, 2.65, 2.65, 2.65, 2.65, 2.71, 2.72, 2.72, 2.72, 2.72, 2.76]}, "next_atom_beyond_those_A": 3.77, "Voronoi_volume_A3": 13.7, "from_the_nearest_Ru_site_A": 0.01, "Bader_charge_e": 0.85}, "emptiest_Ru_site_before_it_was_emptied": {"neighbours_A": {"Ru": [2.64, 2.64, 2.64, 2.64, 2.64, 2.64, 2.7, 2.7, 2.7, 2.7, 2.7, 2.7]}, "next_atom_beyond_those_A": 3.78, "Voronoi_volume_A3": 13.5}, "nearest_atom_to_that_site_now_A": 2.6, "Mo_to_that_A": 4.65, "over_the_lowest_form_eV": {"r²SCAN": 0.07}}, {"form": "E", "Mo": {"neighbours_A": {"Ru": [2.65, 2.65, 2.65, 2.65, 2.65, 2.65, 2.72, 2.72, 2.72, 2.72, 2.73, 2.73]}, "next_atom_beyond_those_A": 3.78, "Voronoi_volume_A3": 13.7, "from_the_nearest_Ru_site_A": 0.0, "Bader_charge_e": 0.85}, "emptiest_Ru_site_before_it_was_emptied": {"neighbours_A": {"Ru": [2.64, 2.64, 2.64, 2.64, 2.64, 2.64, 2.7, 2.7, 2.7, 2.7, 2.7, 2.7]}, "next_atom_beyond_those_A": 3.78, "Voronoi_volume_A3": 13.5}, "nearest_atom_to_that_site_now_A": 2.61, "Mo_to_that_A": 6.02, "over_the_lowest_form_eV": {"r²SCAN": 0.08}}], "lowest_form_over_the_lowest_state_of_Mo_here_eV": {"r²SCAN": 2.81, "PBEsol": 3.04, "RPBE": 2.65}, "main_hops": [{"hop": 1, "between_forms": ["C", "C"], "atoms_that_move_A": [["Mo", 2.46]], "Mo_at_the_top": {"neighbours_A": {"Ru": [2.44, 2.45, 2.45, 2.45]}, "next_atom_beyond_those_A": 2.99, "Voronoi_volume_A3": 17.3, "Bader_charge_e": 0.84}, "top_over_its_two_ends_eV": {"r²SCAN": [1.59, 1.59]}, "top_over_the_lowest_form_eV": {"r²SCAN": 1.61}}, {"hop": 2, "between_forms": ["C", "D"], "atoms_that_move_A": [["Ru", 2.67]], "Ru_at_the_top": {"neighbours_A": {"Ru": [2.39, 2.44, 2.44, 2.54, 2.8, 2.81, 2.84, 2.84]}, "next_atom_beyond_those_A": 3.45, "Voronoi_volume_A3": 16.7, "Bader_charge_e": 0.08}, "top_over_its_two_ends_eV": {"r²SCAN": [2.31, 2.27]}, "top_over_the_lowest_form_eV": {"r²SCAN": 2.34}}, {"hop": 3, "between_forms": ["E", "B"], "atoms_that_move_A": [["Ru", 2.58]], "Ru_at_the_top": {"neighbours_A": {"Ru": [2.45, 2.45, 2.45, 2.45]}, "next_atom_beyond_those_A": 2.94, "Voronoi_volume_A3": 17.2, "Bader_charge_e": 0.08}, "top_over_its_two_ends_eV": {"r²SCAN": [2.3, 2.37]}, "top_over_the_lowest_form_eV": {"r²SCAN": 2.37}}, {"hop": 4, "between_forms": ["E", "D"], "atoms_that_move_A": [["Ru", 2.68]], "Ru_at_the_top": {"neighbours_A": {"Ru": [2.39, 2.44, 2.44, 2.55, 2.79, 2.81, 2.81, 2.82]}, "next_atom_beyond_those_A": 3.47, "Voronoi_volume_A3": 16.7, "Bader_charge_e": 0.09}, "top_over_its_two_ends_eV": {"r²SCAN": [2.37, 2.38]}, "top_over_the_lowest_form_eV": {"r²SCAN": 2.45}}], "lowest_route_in_any_direction": {"hops_in_a_repeat": 14, "repeat_A": 4.26, "highest_hop": 4, "migration_barrier_eV": {"r²SCAN": 2.45, "PBEsol": 2.52, "RPBE": 2.25}}}, {"defect": "Mo as an interstitial, or on a site beside an interstitial Ru atom", "not_calculated": "The learned potential put this defect's forms, and any routes that it found, over 1 eV above another's."}], "at_the_boundary": [{"defect": "Mo on a site", "searched": {"PET-MAD": {"starts": 22, "forms": 6}, "r²SCAN": {"forms": 5}}, "forms": [{"form": "A", "Mo": {"height_A": 1.12, "neighbours_A": {"Ru": [2.59, 2.65, 2.65, 2.66, 2.66, 2.68, 2.71, 2.73, 2.74, 2.74, 2.78]}, "next_atom_beyond_those_A": 3.11, "Voronoi_volume_A3": 14.1, "from_the_nearest_Ru_site_A": 0.04, "Bader_charge_e": 0.83}, "over_the_lowest_form_eV": {"r²SCAN": 0.0}}, {"form": "B", "Mo": {"height_A": 1.14, "neighbours_A": {"Ru": [2.47, 2.59, 2.61, 2.62, 2.63, 2.7, 2.76, 2.77, 2.79, 2.8, 3.03]}, "next_atom_beyond_those_A": 3.25, "Voronoi_volume_A3": 14.3, "from_the_nearest_Ru_site_A": 0.08, "Bader_charge_e": 0.82}, "over_the_lowest_form_eV": {"r²SCAN": 0.02}}, {"form": "C", "Mo": {"height_A": 3.24, "neighbours_A": {"Ru": [2.58, 2.63, 2.65, 2.65, 2.67, 2.68, 2.7, 2.71, 2.71, 2.71, 2.71, 2.75]}, "next_atom_beyond_those_A": 3.67, "Voronoi_volume_A3": 13.6, "from_the_nearest_Ru_site_A": 0.02, "Bader_charge_e": 0.87}, "over_the_lowest_form_eV": {"r²SCAN": 0.05}}], "lowest_form_over_the_lowest_state_of_Mo_here_eV": {"r²SCAN": 0.0, "PBEsol": 0.0, "RPBE": 0.0}}, {"defect": "Mo in place of Ru, with one Ru vacancy", "searched": {"PET-MAD": {"starts": 192, "forms": 171, "paths": 346}, "r²SCAN": {"forms": 19, "paths": 15, "further_tops_looked_at": 11}}, "forms": [{"form": "A", "Mo": {"height_A": 0.9, "neighbours_A": {"Ru": [2.7, 2.72, 2.72, 2.72, 2.75, 2.75, 2.76, 2.8, 2.81, 2.99, 3.16, 3.27]}, "next_atom_beyond_those_A": 3.63, "Voronoi_volume_A3": 17.5, "from_the_nearest_Ru_site_A": 0.3, "Bader_charge_e": 0.82}, "emptiest_Ru_site_before_it_was_emptied": {"height_A": 1.19, "neighbours_A": {"Ru": [2.48, 2.58, 2.58, 2.63, 2.63, 2.65, 2.73, 2.75, 2.75, 2.75]}, "next_atom_beyond_those_A": 3.11, "Voronoi_volume_A3": 14.1}, "nearest_atom_to_that_site_now_A": 2.18, "Mo_to_that_A": 2.18, "over_the_lowest_form_eV": {"r²SCAN": 0.0}}, {"form": "B", "Mo": {"height_A": 1.12, "neighbours_A": {"Ru": [2.62, 2.63, 2.65, 2.67, 2.68, 2.68, 2.69, 2.69, 2.75, 2.77, 2.8, 3.07]}, "next_atom_beyond_those_A": 3.43, "Voronoi_volume_A3": 14.2, "from_the_nearest_Ru_site_A": 0.09, "Bader_charge_e": 0.84}, "emptiest_Ru_site_before_it_was_emptied": {"height_A": 1.19, "neighbours_A": {"Ru": [2.48, 2.58, 2.58, 2.63, 2.63, 2.65, 2.73, 2.75, 2.75, 2.75]}, "next_atom_beyond_those_A": 3.11, "Voronoi_volume_A3": 14.1}, "nearest_atom_to_that_site_now_A": 2.34, "Mo_to_that_A": 5.25, "over_the_lowest_form_eV": {"r²SCAN": 0.1}}, {"form": "C", "Mo": {"height_A": 1.12, "neighbours_A": {"Ru": [2.61, 2.63, 2.64, 2.65, 2.68, 2.69, 2.7, 2.76, 2.78, 2.79, 3.05]}, "next_atom_beyond_those_A": 3.44, "Voronoi_volume_A3": 15.4, "from_the_nearest_Ru_site_A": 0.09, "Bader_charge_e": 0.81}, "emptiest_Ru_site_before_it_was_emptied": {"height_A": 1.16, "neighbours_A": {"Ru": [2.6, 2.61, 2.62, 2.63, 2.65, 2.7, 2.7, 2.72, 2.73, 2.74, 2.75]}, "next_atom_beyond_those_A": 3.11, "Voronoi_volume_A3": 14.0}, "nearest_atom_to_that_site_now_A": 2.52, "Mo_to_that_A": 2.63, "over_the_lowest_form_eV": {"r²SCAN": 0.46}}, {"form": "D", "Mo": {"height_A": 1.12, "neighbours_A": {"Ru": [2.61, 2.63, 2.64, 2.65, 2.68, 2.69, 2.7, 2.7, 2.77, 2.84]}, "next_atom_beyond_those_A": 3.18, "Voronoi_volume_A3": 15.5, "from_the_nearest_Ru_site_A": 0.14, "Bader_charge_e": 0.82}, "emptiest_Ru_site_before_it_was_emptied": {"height_A": 1.16, "neighbours_A": {"Ru": [2.6, 2.61, 2.62, 2.63, 2.65, 2.7, 2.7, 2.72, 2.73, 2.74, 2.75]}, "next_atom_beyond_those_A": 3.11, "Voronoi_volume_A3": 14.0}, "nearest_atom_to_that_site_now_A": 2.51, "Mo_to_that_A": 2.57, "over_the_lowest_form_eV": {"r²SCAN": 0.46}}], "lowest_form_over_the_lowest_state_of_Mo_here_eV": {"r²SCAN": 1.71, "PBEsol": 1.85, "RPBE": 1.62}, "main_hops": [{"hop": 1, "between_forms": ["one that isn't listed", "one that isn't listed"], "atoms_that_move_A": [["Ru", 2.57]], "Ru_at_the_top": {"height_A": 0.93, "neighbours_A": {"Ru": [2.44, 2.46, 2.5, 2.59, 2.65, 2.72, 2.99]}, "next_atom_beyond_those_A": 3.12, "Voronoi_volume_A3": 17.0, "Bader_charge_e": 0.03}, "top_over_the_lowest_form_eV": {"r²SCAN": 1.72}}, {"hop": 2, "between_forms": ["one that isn't listed", "one that isn't listed"], "atoms_that_move_A": [["Ru", 2.76]], "Ru_at_the_top": {"height_A": 0.93, "neighbours_A": {"Ru": [2.41, 2.43, 2.55, 2.58, 2.66, 2.76, 2.91]}, "next_atom_beyond_those_A": 3.1, "Voronoi_volume_A3": 17.1, "Bader_charge_e": 0.03}, "top_over_the_lowest_form_eV": {"r²SCAN": 1.74}}, {"hop": 3, "between_forms": ["one that isn't listed", "one that isn't listed"], "atoms_that_move_A": [["Mo", 2.81]], "Mo_at_the_top": {"height_A": 1.01, "neighbours_A": {"Ru": [2.37, 2.43, 2.5, 2.52, 2.88, 2.88, 2.9, 3.01]}, "next_atom_beyond_those_A": 3.45, "Voronoi_volume_A3": 17.2, "Bader_charge_e": 0.82}, "top_over_the_lowest_form_eV": {"r²SCAN": 1.75}}, {"hop": 4, "between_forms": ["D", "C"], "atoms_that_move_A": [["Mo", 2.5]], "Mo_at_the_top": {"height_A": 1.0, "neighbours_A": {"Ru": [2.43, 2.49, 2.51, 2.57, 2.75, 2.9, 2.93, 2.93]}, "next_atom_beyond_those_A": 3.21, "Voronoi_volume_A3": 17.2, "Bader_charge_e": 0.83}, "top_over_its_two_ends_eV": {"r²SCAN": [1.32, 1.32]}, "top_over_the_lowest_form_eV": {"r²SCAN": 1.78}}], "lowest_route_along_[3-1-20]": {"hops_in_a_repeat": 15, "repeat_A": {"[3-1-20]": 6.2, "[-15-40]": 3.58}, "highest_hop": 4, "migration_barrier_eV": {"r²SCAN": 1.78, "PBEsol": 1.86, "RPBE": 1.65}}, "lowest_route_along_[-15-40]": {"hops_in_a_repeat": 15, "repeat_A": {"[3-1-20]": 6.2, "[-15-40]": 3.58}, "highest_hop": 4, "migration_barrier_eV": {"r²SCAN": 1.78, "PBEsol": 1.86, "RPBE": 1.65}}}, {"defect": "Mo as an interstitial, or on a site beside an interstitial Ru atom", "not_calculated": "The learned potential put this defect's forms, and any routes that it found, over 1 eV above another's."}], "result": {"in the perfect crystal": {"carried_in_r²SCAN_by": "Mo in place of Ru, with one Ru vacancy", "activation_energy_eV": {"r²SCAN": 5.26, "PBEsol": 5.55, "RPBE": 4.9}}, "along [3-1-20]": {"carried_in_r²SCAN_by": "Mo in place of Ru, with one Ru vacancy", "activation_energy_eV": {"r²SCAN": 3.49, "PBEsol": 3.71, "RPBE": 3.28}}, "along [-15-40]": {"carried_in_r²SCAN_by": "Mo in place of Ru, with one Ru vacancy", "activation_energy_eV": {"r²SCAN": 3.49, "PBEsol": 3.71, "RPBE": 3.28}}, "segregation_energy_eV_negative_if_bound": {"r²SCAN": -0.13, "PBEsol": -0.13, "RPBE": -0.11}, "easiest_top_over_the_lowest_state_in_the_perfect_crystal_eV": {"r²SCAN": 3.36, "PBEsol": 3.58, "RPBE": 3.17}, "easiest_direction_less_the_perfect_crystal_eV": {"r²SCAN": -1.77, "PBEsol": -1.84, "RPBE": -1.62}, "agreement": "The methods agree on the sign. In r²SCAN, PBEsol and RPBE the activation energy is lower along the boundary. They span 0.22 eV, or 12% of the largest.", "with_the_segregation_energy_counted": {"about": "That difference plus the segregation energy is the change in the activation energy of the flux of Mo, while it's dilute and in equilibrium with the perfect crystal. A strongly bound one soon fills its sites, and then gains less.", "easiest_direction_less_the_perfect_crystal_eV": {"r²SCAN": -1.9, "PBEsol": -1.98, "RPBE": -1.73}, "agreement": "The methods agree on the sign. In r²SCAN, PBEsol and RPBE that flux has a lower activation energy along the boundary. They span 0.25 eV, or 13% of the largest."}, "log10_rates": {"about": "The common logarithm of (kT/h) exp(−E/kT), per second, with that activation energy as E. The prefactor is assumed, and entropies and correlation are left out, so it may be off by a few powers of ten.", "at_100_C": {"easiest direction": {"r²SCAN": -34.2, "PBEsol": -37.2, "RPBE": -31.4, "spread": 5.8}, "perfect crystal": {"r²SCAN": -58.2, "PBEsol": -62.1, "RPBE": -53.3, "spread": 8.8}}, "at_400_C": {"easiest direction": {"r²SCAN": -13.0, "PBEsol": -14.6, "RPBE": -11.4, "spread": 3.2}, "perfect crystal": {"r²SCAN": -26.2, "PBEsol": -28.4, "RPBE": -23.5, "spread": 4.9}}}}, "structures": {"of": "Mo in place of Ru, with one Ru vacancy, at the boundary, relaxed in r²SCAN", "cell_A": [[12.3917, 0.0, 0.0], [-6.1959, 10.7316, 0.0], [0.0, 0.0, 25.8435]], "boundary_at_z_A": 12.92, "symbols": "Ru Ru Ru Ru Ru Ru Ru Ru Ru Ru Ru Ru Ru Ru Ru Ru Ru Ru Ru Ru Ru Ru Ru Ru Ru Ru Ru Ru Ru Ru Ru Ru Ru Ru Ru Ru Ru Ru Ru Ru Ru Ru Ru Ru Ru Ru Ru Ru Ru Ru Ru Ru Ru Ru Ru Ru Ru Ru Ru Ru Ru Ru Ru Ru Ru Ru Ru Ru Ru Ru Ru Ru Ru Ru Ru Ru Ru Ru Ru Ru Ru Ru Ru Ru Ru Ru Ru Ru Ru Ru Ru Ru Ru Ru Ru Ru Ru Ru Ru Ru Ru Ru Ru Ru Ru Ru Ru Ru Ru Ru Ru Ru Ru Ru Ru Ru Ru Ru Ru Ru Ru Ru Ru Ru Ru Ru Ru Ru Ru Ru Ru Ru Ru Ru Ru Ru Ru Ru Ru Ru Ru Ru Ru Ru Ru Ru Ru Ru Ru Ru Ru Ru Ru Ru Ru Ru Ru Ru Ru Ru Ru Ru Ru Ru Ru Ru Ru Ru Ru Ru Ru Ru Ru Ru Ru Ru Ru Ru Ru Ru Ru Ru Ru Ru Ru Ru Ru Ru Ru Ru Ru Ru Ru Ru Ru Ru Ru Ru Ru Ru Ru Ru Ru Ru Ru Ru Ru Ru Ru Ru Ru Ru Ru Ru Ru Ru Ru Ru Ru Ru Ru Ru Ru Ru Ru Ru Ru Ru Ru Ru Ru Ru Ru Ru Ru Ru Ru Ru Ru Ru Ru Ru Ru Ru Ru Ru Ru Ru Ru Ru Mo", "lowest_form_A": [[2.06, 3.58, 1.09], [-0.6, 4.1, 1.16], [-2.34, 2.05, 1.16], [-3.25, 4.58, 1.16], [0.36, 1.55, 1.19], [1.16, 6.06, 1.19], [4.67, 3.12, 1.19], [-4.67, 3.12, 24.66], [-0.36, 1.55, 24.66], [-1.16, 6.06, 24.66], [2.34, 2.05, 24.69], [3.25, 4.58, 24.69], [0.6, 4.1, 24.69], [-2.06, 3.58, 24.75], [8.26, 7.15, 1.09], [5.6, 7.68, 1.16], [3.85, 5.62, 1.16], [2.94, 8.16, 1.16], [6.56, 5.12, 1.19], [7.35, 9.64, 1.19], [10.87, 6.7, 1.19], [1.52, 6.7, 24.66], [5.83, 5.12, 24.66], [5.04, 9.64, 24.66], [8.54, 5.62, 24.69], [9.45, 8.16, 24.69], [6.8, 7.68, 24.69], [4.13, 7.15, 24.75], [2.06, 10.73, 1.09], [-0.6, 11.26, 1.16], [-2.34, 9.2, 1.16], [-3.25, 11.74, 1.16], [0.36, 8.7, 1.19], [1.16, 13.22, 1.19], [4.67, 10.27, 1.19], [-4.67, 10.27, 24.66], [-0.36, 8.7, 24.66], [-1.16, 13.22, 24.66], [2.34, 9.2, 24.69], [3.25, 11.74, 24.69], [0.6, 11.26, 24.69], [-2.06, 10.73, 24.75], [-4.7, 4.07, 3.26], [-1.16, 1.04, 3.26], [-0.31, 5.62, 3.26], [3.24, 2.55, 3.26], [0.6, 3.08, 3.26], [2.38, 5.11, 3.26], [-2.06, 3.58, 3.3], [2.08, 3.58, 5.37], [-2.35, 2.05, 5.39], [-0.57, 4.09, 5.39], [-3.22, 4.6, 5.39], [0.32, 1.53, 5.39], [1.19, 6.13, 5.4], [4.73, 3.07, 5.4], [-0.28, 5.62, 7.56], [-1.15, 1.03, 7.53], [-4.69, 4.08, 7.54], [2.39, 5.11, 7.54], [0.61, 3.07, 7.55], [3.27, 2.56, 7.55], [-2.04, 3.58, 7.57], [2.09, 3.58, 9.63], [-3.2, 4.61, 9.68], [-0.55, 4.1, 9.72], [-2.33, 2.05, 9.67], [4.75, 3.08, 9.67], [1.2, 6.11, 9.69], [0.35, 1.54, 9.67], [-1.12, 1.08, 11.73], [-4.64, 4.03, 11.74], [0.65, 3.04, 11.79], [2.4, 5.1, 11.76], [3.29, 2.58, 11.76], [-2.05, 3.58, 11.85], [2.06, 3.55, 14.0], [-2.37, 5.11, 14.1], [-3.29, 2.59, 14.08], [-0.64, 3.06, 14.06], [4.64, 4.03, 14.1], [1.1, 1.09, 14.1], [-0.34, 1.54, 16.18], [-1.18, 6.11, 16.18], [-4.74, 3.08, 16.18], [3.19, 4.61, 16.16], [0.55, 4.12, 16.16], [2.33, 2.05, 16.17], [-2.09, 3.58, 16.21], [2.03, 3.58, 18.28], [-3.27, 2.56, 18.3], [-0.61, 3.07, 18.3], [-2.39, 5.11, 18.3], [1.15, 1.02, 18.31], [0.28, 5.62, 18.3], [4.69, 4.08, 18.3], [-1.19, 6.12, 20.45], [-0.32, 1.53, 20.45], [-4.73, 3.07, 20.45], [3.22, 4.6, 20.44], [0.58, 4.09, 20.46], [2.35, 2.05, 20.46], [-2.08, 3.58, 20.46], [2.06, 3.58, 22.54], [-3.24, 2.55, 22.58], [-0.6, 3.08, 22.59], [-2.38, 5.11, 22.59], [0.3, 5.62, 22.58], [1.16, 1.04, 22.59], [4.7, 4.07, 22.58], [1.49, 7.65, 3.26], [5.03, 4.62, 3.26], [5.89, 9.2, 3.26], [9.44, 6.13, 3.26], [6.8, 6.65, 3.26], [8.57, 8.68, 3.26], [4.14, 7.15, 3.3], [8.28, 7.15, 5.37], [3.85, 5.62, 5.38], [5.62, 7.66, 5.38], [2.97, 8.18, 5.38], [6.52, 5.11, 5.39], [7.39, 9.7, 5.39], [10.93, 6.65, 5.4], [5.92, 9.2, 7.53], [5.05, 4.6, 7.53], [1.5, 7.66, 7.53], [8.59, 8.68, 7.55], [6.82, 6.64, 7.54], [9.47, 6.13, 7.55], [4.16, 7.16, 7.56], [8.3, 7.15, 9.63], [3.0, 8.18, 9.66], [5.64, 7.66, 9.66], [3.87, 5.63, 9.66], [10.97, 6.64, 9.75], [7.4, 9.69, 9.66], [6.54, 5.11, 9.67], [5.88, 9.19, 11.72], [5.08, 4.67, 11.74], [1.57, 7.62, 11.75], [6.82, 6.64, 11.77], [8.57, 8.69, 11.76], [9.47, 6.14, 11.8], [4.16, 7.15, 11.82], [8.23, 7.16, 14.02], [3.82, 8.69, 14.07], [2.89, 6.15, 14.05], [5.52, 6.61, 14.07], [10.83, 7.59, 14.11], [6.51, 9.18, 14.11], [7.34, 4.68, 14.11], [5.85, 5.11, 16.18], [4.99, 9.7, 16.17], [1.42, 6.63, 16.14], [9.39, 8.18, 16.18], [6.74, 7.65, 16.18], [8.52, 5.64, 16.19], [4.1, 7.16, 16.21], [8.23, 7.16, 18.28], [2.92, 6.14, 18.29], [5.57, 6.64, 18.3], [3.81, 8.68, 18.29], [7.35, 4.61, 18.31], [6.47, 9.2, 18.31], [10.89, 7.66, 18.32], [5.0, 9.7, 20.45], [5.88, 5.11, 20.45], [1.46, 6.65, 20.45], [9.42, 8.18, 20.46], [6.77, 7.66, 20.46], [8.54, 5.62, 20.46], [4.11, 7.15, 20.48], [8.25, 7.15, 22.54], [2.95, 6.13, 22.59], [5.59, 6.65, 22.59], [3.82, 8.68, 22.58], [6.5, 9.2, 22.59], [7.36, 4.62, 22.59], [10.9, 7.65, 22.59], [-4.7, 11.23, 3.26], [-1.16, 8.19, 3.26], [-0.31, 12.78, 3.26], [3.24, 9.7, 3.26], [0.6, 10.23, 3.26], [2.38, 12.26, 3.26], [-2.06, 10.73, 3.3], [2.08, 10.73, 5.37], [-2.34, 9.2, 5.39], [-0.57, 11.24, 5.38], [-3.22, 11.75, 5.38], [0.32, 8.68, 5.4], [1.19, 13.28, 5.4], [4.74, 10.23, 5.39], [-0.28, 12.78, 7.53], [-1.15, 8.17, 7.54], [-4.69, 11.24, 7.53], [2.39, 12.26, 7.54], [0.62, 10.22, 7.55], [3.27, 9.71, 7.54], [-2.04, 10.73, 7.56], [2.1, 10.73, 9.62], [-3.2, 11.76, 9.67], [-0.56, 11.23, 9.66], [-2.33, 9.2, 9.68], [4.74, 10.24, 9.66], [1.2, 13.27, 9.67], [0.35, 8.68, 9.68], [-0.32, 12.76, 11.73], [-1.11, 8.26, 11.77], [-4.63, 11.18, 11.74], [0.63, 10.21, 11.77], [2.38, 12.26, 11.77], [3.3, 9.74, 11.76], [-2.04, 10.73, 11.84], [2.02, 10.69, 14.02], [-2.42, 12.29, 14.09], [-3.28, 9.71, 14.08], [-0.62, 10.21, 14.07], [4.64, 11.22, 14.11], [0.32, 12.76, 14.12], [1.11, 8.25, 14.08], [-0.35, 8.68, 16.16], [-1.21, 13.27, 16.18], [-4.74, 10.23, 16.18], [3.2, 11.76, 16.18], [0.56, 11.23, 16.18], [2.34, 9.2, 16.17], [-2.1, 10.73, 16.22], [2.04, 10.73, 18.28], [-3.27, 9.71, 18.3], [-0.62, 10.22, 18.3], [-2.39, 12.26, 18.3], [1.15, 8.17, 18.3], [0.27, 12.78, 18.32], [4.69, 11.24, 18.31], [-1.2, 13.28, 20.45], [-0.32, 8.69, 20.43], [-4.74, 10.23, 20.45], [3.23, 11.75, 20.46], [0.57, 11.24, 20.46], [2.34, 9.2, 20.46], [-2.08, 10.73, 20.48], [2.06, 10.73, 22.54], [-3.24, 9.7, 22.59], [-0.6, 10.23, 22.58], [-2.38, 12.26, 22.59], [0.31, 12.77, 22.59], [1.16, 8.19, 22.59], [4.7, 11.23, 22.59], [-0.27, 5.6, 12.02]], "top_of_the_easiest_route_A": [[2.06, 3.58, 1.09], [-0.6, 4.1, 1.16], [-2.34, 2.05, 1.16], [-3.25, 4.58, 1.16], [0.36, 1.55, 1.19], [1.16, 6.06, 1.19], [4.67, 3.12, 1.19], [-4.67, 3.12, 24.66], [-0.36, 1.55, 24.66], [-1.16, 6.06, 24.66], [2.34, 2.05, 24.69], [3.25, 4.58, 24.69], [0.6, 4.1, 24.69], [-2.06, 3.58, 24.75], [8.26, 7.15, 1.09], [5.6, 7.68, 1.16], [3.85, 5.62, 1.16], [2.94, 8.16, 1.16], [6.56, 5.12, 1.19], [7.35, 9.64, 1.19], [10.87, 6.7, 1.19], [1.52, 6.7, 24.66], [5.83, 5.12, 24.66], [5.04, 9.64, 24.66], [8.54, 5.62, 24.69], [9.45, 8.16, 24.69], [6.8, 7.68, 24.69], [4.13, 7.15, 24.75], [2.06, 10.73, 1.09], [-0.6, 11.26, 1.16], [-2.34, 9.2, 1.16], [-3.25, 11.74, 1.16], [0.36, 8.7, 1.19], [1.16, 13.22, 1.19], [4.67, 10.27, 1.19], [-4.67, 10.27, 24.66], [-0.36, 8.7, 24.66], [-1.16, 13.22, 24.66], [2.34, 9.2, 24.69], [3.25, 11.74, 24.69], [0.6, 11.26, 24.69], [-2.06, 10.73, 24.75], [-4.72, 4.08, 3.26], [-1.18, 1.05, 3.26], [-0.33, 5.63, 3.26], [3.22, 2.56, 3.25], [0.58, 3.08, 3.26], [2.36, 5.11, 3.26], [-2.07, 3.58, 3.3], [2.05, 3.59, 5.37], [-2.38, 2.06, 5.4], [-0.61, 4.1, 5.4], [-3.26, 4.61, 5.38], [0.28, 1.55, 5.39], [1.15, 6.14, 5.41], [4.7, 3.09, 5.4], [-0.34, 5.65, 7.55], [-1.21, 1.05, 7.54], [-4.76, 4.1, 7.53], [2.32, 5.13, 7.55], [0.55, 3.09, 7.55], [3.22, 2.57, 7.5], [-2.1, 3.6, 7.56], [2.02, 3.6, 9.61], [-3.29, 4.63, 9.65], [-0.62, 4.12, 9.71], [-2.41, 2.08, 9.67], [4.66, 3.12, 9.68], [1.12, 6.1, 9.69], [0.27, 1.59, 9.67], [-0.61, 5.77, 11.84], [-1.18, 1.17, 11.75], [-4.75, 4.08, 11.72], [3.23, 2.56, 11.78], [-2.14, 3.61, 11.82], [2.18, 3.51, 14.12], [-2.29, 5.09, 14.04], [-3.2, 2.54, 14.07], [-0.52, 3.03, 13.93], [4.74, 4.0, 14.1], [0.41, 5.6, 14.14], [1.22, 1.03, 14.1], [-0.26, 1.52, 16.15], [-1.13, 6.09, 16.2], [-4.66, 3.05, 16.17], [3.29, 4.59, 16.17], [0.63, 4.04, 16.17], [2.41, 2.0, 16.22], [-1.99, 3.55, 16.17], [2.1, 3.56, 18.29], [-3.2, 2.54, 18.29], [-0.56, 3.04, 18.3], [-2.33, 5.08, 18.29], [1.2, 1.0, 18.32], [0.34, 5.6, 18.31], [4.75, 4.06, 18.31], [-1.16, 6.11, 20.45], [-0.28, 1.52, 20.45], [-4.69, 3.06, 20.45], [3.27, 4.59, 20.46], [0.61, 4.07, 20.46], [2.38, 2.03, 20.46], [-2.04, 3.56, 20.47], [2.08, 3.57, 22.54], [-3.23, 2.54, 22.59], [-0.58, 3.07, 22.58], [-2.36, 5.1, 22.58], [0.32, 5.61, 22.59], [1.18, 1.03, 22.59], [4.72, 4.07, 22.59], [1.48, 7.65, 3.26], [5.01, 4.62, 3.26], [5.87, 9.2, 3.26], [9.42, 6.14, 3.26], [6.78, 6.66, 3.26], [8.55, 8.69, 3.26], [4.12, 7.16, 3.3], [8.24, 7.17, 5.36], [3.81, 5.64, 5.38], [5.58, 7.68, 5.38], [2.93, 8.19, 5.4], [6.48, 5.12, 5.39], [7.35, 9.72, 5.39], [10.89, 6.66, 5.39], [5.86, 9.22, 7.53], [4.98, 4.63, 7.54], [1.44, 7.68, 7.54], [8.52, 8.72, 7.53], [6.75, 6.67, 7.54], [9.4, 6.16, 7.54], [4.09, 7.17, 7.57], [8.21, 7.2, 9.61], [2.92, 8.2, 9.69], [5.56, 7.68, 9.66], [3.74, 5.66, 9.68], [10.84, 6.71, 9.66], [7.32, 9.73, 9.65], [6.46, 5.14, 9.67], [5.77, 9.2, 11.74], [4.96, 4.73, 11.75], [1.5, 7.56, 11.76], [6.74, 6.68, 11.74], [8.46, 8.74, 11.77], [9.32, 6.17, 11.74], [4.12, 7.22, 11.82], [8.29, 7.14, 14.01], [3.9, 8.67, 14.06], [2.96, 6.06, 13.93], [5.63, 6.59, 14.06], [10.94, 7.58, 14.11], [6.61, 9.15, 14.1], [7.41, 4.62, 14.12], [5.92, 5.08, 16.18], [5.07, 9.66, 16.17], [1.55, 6.63, 16.16], [9.47, 8.15, 16.17], [6.82, 7.62, 16.17], [8.61, 5.6, 16.18], [4.15, 7.12, 16.18], [8.29, 7.13, 18.28], [2.99, 6.11, 18.3], [5.63, 6.63, 18.29], [3.87, 8.66, 18.3], [7.41, 4.58, 18.31], [6.53, 9.17, 18.31], [10.94, 7.64, 18.31], [5.04, 9.69, 20.45], [5.92, 5.1, 20.45], [1.5, 6.64, 20.45], [9.46, 8.16, 20.46], [6.81, 7.65, 20.46], [8.58, 5.61, 20.46], [4.15, 7.14, 20.48], [8.27, 7.15, 22.54], [2.97, 6.12, 22.58], [5.62, 6.65, 22.59], [3.84, 8.67, 22.58], [6.52, 9.19, 22.59], [7.38, 4.61, 22.59], [10.92, 7.64, 22.59], [-4.72, 11.23, 3.25], [-1.18, 8.2, 3.26], [-0.32, 12.78, 3.26], [3.22, 9.71, 3.26], [0.58, 10.24, 3.26], [2.36, 12.27, 3.26], [-2.08, 10.74, 3.3], [2.05, 10.74, 5.37], [-2.38, 9.22, 5.38], [-0.61, 11.25, 5.38], [-3.26, 11.76, 5.39], [0.28, 8.7, 5.4], [1.16, 13.29, 5.4], [4.7, 10.24, 5.39], [-0.34, 12.8, 7.54], [-1.21, 8.21, 7.53], [-4.76, 11.27, 7.54], [2.33, 12.28, 7.54], [0.56, 10.24, 7.55], [3.21, 9.73, 7.55], [-2.1, 10.75, 7.56], [2.03, 10.76, 9.62], [-3.28, 11.79, 9.67], [-0.63, 11.25, 9.68], [-2.42, 9.24, 9.65], [4.68, 10.27, 9.66], [1.12, 13.29, 9.66], [0.28, 8.7, 9.68], [-0.41, 12.79, 11.75], [-1.22, 8.3, 11.73], [-4.74, 11.23, 11.74], [0.59, 10.19, 11.76], [2.27, 12.29, 11.78], [3.25, 9.81, 11.76], [-2.12, 10.78, 11.83], [2.1, 10.72, 14.02], [-2.3, 12.23, 14.09], [-3.2, 9.68, 14.08], [-0.55, 10.16, 14.08], [4.73, 11.16, 14.1], [0.42, 12.73, 14.11], [1.21, 8.21, 14.12], [-0.27, 8.66, 16.18], [-1.12, 13.24, 16.19], [-4.67, 10.2, 16.18], [3.29, 11.73, 16.17], [0.63, 11.21, 16.18], [2.41, 9.18, 16.18], [-2.02, 10.7, 16.23], [2.1, 10.71, 18.28], [-3.21, 9.68, 18.3], [-0.56, 10.2, 18.31], [-2.32, 12.24, 18.31], [1.21, 8.16, 18.32], [0.34, 12.75, 18.31], [4.76, 11.22, 18.3], [-1.15, 13.27, 20.46], [-0.28, 8.67, 20.45], [-4.7, 10.21, 20.45], [3.26, 11.74, 20.45], [0.61, 11.23, 20.46], [2.38, 9.19, 20.46], [-2.04, 10.72, 20.48], [2.08, 10.72, 22.54], [-3.23, 9.7, 22.59], [-0.58, 10.22, 22.59], [-2.36, 12.25, 22.59], [0.33, 12.77, 22.59], [1.18, 8.19, 22.59], [4.72, 11.22, 22.59], [1.26, 4.2, 11.92]]}, "run_times": ["search for forms and paths on the learned potential PET-MAD, 18 runs (95 to 252 atoms): 2 to 3,788 s each on 8 vCPUs (AMD EPYC, Intel Xeon).", "search for forms and paths on the learned potential PET-MAD, 2 runs (251 to 253 atoms): 3,385 to 15,502 s each on 16 vCPUs (AMD EPYC).", "force constants on the learned potential PET-MAD, from which DFT's optimiser starts, 17 runs (251 to 252 atoms): 75 to 370 s each on 8 vCPUs (AMD EPYC, Intel Xeon).", "r²SCAN relaxations of forms, paths and saddles in the DFT code, 20 runs (251 to 252 atoms): 20 to 116 s each on one H100.", "r²SCAN single point, with a search for lower electronic states, in the DFT code, 11 runs (251 to 252 atoms): 85 to 140 s each on one H100.", "PBEsol stresses of the perfect crystal, for its lattice, in the DFT code (2 atoms): 13 s on 16 vCPUs (AMD EPYC).", "PBEsol single point, with a search for lower electronic states, in the DFT code, 5 runs (251 to 252 atoms): 41 to 53 s each on one H100.", "RPBE stresses of the perfect crystal, for its lattice, in the DFT code (2 atoms): 13 s on 16 vCPUs (AMD EPYC).", "RPBE single point, with a search for lower electronic states, in the DFT code, 5 runs (251 to 252 atoms): 44 to 55 s each on one H100.", "r²SCAN single point, with a search for lower electronic states, in the DFT code (252 atoms): 91 s on one H200.", "PBEsol single point, with a search for lower electronic states, in the DFT code (252 atoms): 43 s on one H200.", "RPBE single point, with a search for lower electronic states, in the DFT code (252 atoms): 50 s on one H200.", "r²SCAN relaxations of forms, paths and saddles in the DFT code, 18 runs (95 to 96 atoms): 211 to 2,832 s each on 8 vCPUs (AMD EPYC, Intel Xeon).", "r²SCAN single point, with a search for lower electronic states, in the DFT code, 11 runs (95 to 96 atoms): 617 to 3,116 s each on 8 vCPUs (AMD EPYC, Intel Xeon).", "PBEsol single point, with a search for lower electronic states, in the DFT code, 5 runs (95 to 96 atoms): 238 to 910 s each on 8 vCPUs (AMD EPYC, Intel Xeon).", "RPBE single point, with a search for lower electronic states, in the DFT code, 5 runs (95 to 96 atoms): 251 to 1,050 s each on 8 vCPUs (AMD EPYC, Intel Xeon)."]}